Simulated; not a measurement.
{"formula": "Na3Fe(CO3)(PO4)", "space_group": "P2_1/m", "property": "magnetic ordering temperature, exchange couplings and magnons", "method": {"name": "r²SCAN+U (U = 2.5 eV on Fe) fit to collinear orders' energies, with a classical Monte Carlo", "program": "The DFT code and UppASD 6.0.2", "known_error": "On oxides and fluorides with a U it was mostly too low, and came within a quarter of the measured ordering temperature for 7 of 9 in our first test but only 1 of 11 in a second, where it gave 0.1 to 2 times the measured one, and it was far too high for a ferromagnetic iodide."}, "notes": ["These values belong to the calculated collinear order, which may well not be the real one, and another order would have others.", "The couplings are from the energies of collinear orders, with the relaxed crystal held. 16 runs were made, in cells of up to 52 atoms. The k-meshes have 16 to 36 points.", "The model leaves out anisotropy, which can hold a collinear order against a small gain.", "The Curie–Weiss temperature is much rougher than an ordering temperature, and can have the wrong sign where couplings compete.", "A coupling's neighbours are the number of such pairs that an atom of its first site has, on average.", "With the same couplings, quantum spins S would have mean-field and Curie–Weiss temperatures (S + 1)/S times as large as these classical ones.", "With a U the couplings and magnons may still be too strong. Classical spins order too low, which can hide that in the temperature.", "The remaining notes are on the crystal's structure and ground state.", "In our tests on oxides, the gap in r²SCAN with a U missed measured ones by 0.5 eV on average, and was about as often too wide as too narrow.", "r²SCAN+U can choose the wrong magnetic order, or give one to a crystal that really has none."], "caution": "Some of these results are doubtful; see the notes after them.", "values": {"neel_temperature_K": null, "mean_field_temperature_K": null, "curie_weiss_temperature_K": -13, "model_keeps_the_order": false, "magnon_bandwidth_meV": null, "mean_spins_with_what_they_induce_μB": {"Fe": 4.0}, "chief_couplings": [{"pair": "Fe–Fe", "distance_Å": 4.79, "neighbours": 2, "spins": "half opposed", "J_meV": 0.04}, {"pair": "Fe–Fe", "distance_Å": 5.09, "neighbours": 2, "spins": "half opposed", "J_meV": -0.66}, {"pair": "Fe–Fe", "distance_Å": 5.14, "neighbours": 2, "spins": "opposed", "J_meV": -0.08}, {"pair": "Fe–Fe", "distance_Å": 6.56, "neighbours": 2, "spins": "opposed", "J_meV": -1.01}, {"pair": "Fe–Fe", "distance_Å": 7.47, "neighbours": 2, "spins": "half opposed", "J_meV": 0.0}, {"pair": "Fe–Fe", "distance_Å": 7.72, "neighbours": 2, "spins": "half opposed", "J_meV": 0.0}]}, "structure": {"cell": {"a": 5.137, "b": 6.559, "c": 8.983, "beta": 89.43}, "sites": [["Na", "2e", 0.2337, 0.25, 0.4179], ["Na", "4f", 0.2499, 0.5007, 0.7626], ["Fe", "2e", 0.7803, 0.25, 0.853], ["C", "2e", 0.7266, 0.25, 0.5585], ["P", "2e", 0.3001, 0.25, 0.0874], ["O", "2e", 0.1659, 0.25, 0.9361], ["O", "2e", 0.5172, 0.25, 0.6388], ["O", "2e", 0.5987, 0.25, 0.0644], ["O", "2e", 0.7144, 0.25, 0.4159], ["O", "2e", 0.9499, 0.25, 0.6234], ["O", "4f", 0.222, 0.0621, 0.1825]], "relaxed_in": "r²SCAN+U (U = 2.5 eV on Fe)", "starting_structure": "a measured one from the Crystallography Open Database"}, "ground_state": {"method": "r²SCAN+U", "program": "dft", "energy_above_hull_meV_per_atom": 0, "magnetic_order": "antiferromagnetic"}, "notes_on_the_results": {"notes": ["They are fitted to E = −Σ J e·e over pairs of unit vectors, so a positive J favours parallel spins. There are 7 couplings, out to 8.3 Å, which take in those of longer bonds. Of the couplings, 1 is too small to tell from none, and taken as none. The fit misses the energies by 0.00 meV per spin, where those energies span 2.8 meV per spin.", "All of one atom's couplings add up to: Fe +2.17 meV. In such a sum each counts as positive where it favours this order. In the model, parallel spins lie 2.8 meV per spin above this order, with the structure held.", "Cooled in UppASD, the model ends in a spiral or canted state, 0.06 meV per spin below this order. That gain is 5.3% of the cooled state's energy. In that state the Fe–Fe pairs at 5.09 Å that are parallel in this order have a mean cosine of −0.17, and the Fe–Fe pairs at 5.09 Å that are opposed in this order have a mean cosine of −0.17.", "In a classical Monte Carlo (UppASD) the cooled state orders at 2.3 K, against 8.8 K in mean field. Since that state isn't the collinear order that was calculated, neither of its temperatures is given as a value. In one direction its order has next to no stiffness, since its layers or chains are hardly coupled or since couplings cancel, and a lone layer or chain of such spins never quite orders. So the Monte Carlo's figure is only an estimate: the temperature at which the order spreads across the finite sample that was simulated, or across one of its layers. Whether and where the real crystal orders would depend on its anisotropy and on quantum fluctuations, which are left out."]}, "run_times": {"this_property": ["r²SCAN+U single point, 16 runs (spin-polarised): from 11 s (26 atoms, 36 k-points) to 32 s (52 atoms, 16 k-points) on 16 vCPUs (AMD EPYC), summing to 4.8 min.", "UppASD, classical Heisenberg Monte Carlo temperature scan with the model's ground state (4 spins and 24 couplings per cell, supercells of some thousands of spins): 1.7 min on 16 vCPUs (AMD EPYC).", "Together these used 1.7 vCPU-hours."]}}